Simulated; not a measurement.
{"formula": "GaTi2S4", "space_group": "Fd-3m", "property": "band gap", "method": {"name": "HSE06, without phonons or spin–orbit coupling", "program": "dft", "known_error": "In our tests on 44 magnetic insulators of 3d metals, HSE06 missed the measured gap, mostly an edge of absorption, by 0.7 eV on average, and was usually too wide."}, "notes": ["Whether the gap is direct is judged in the zone of the magnetic cell, which is twice as large as the crystal's primitive cell and folds its bands.", "HSE06 can hold up moments and open a false gap in a compound that is really a metal, as many with one d electron or a mixed valence are.", "The remaining notes are on the crystal's structure and ground state.", "Without a U, r²SCAN can turn an insulating sulfide or selenide with moments into a metal, as r²SCAN did GaV₄S₈ in our tests, though most such metals had no gap in HSE06 either.", "r²SCAN can give a metal moments that are too large, or that the real one lacks, and can choose the wrong order."], "caution": "Some of these results are doubtful; see the notes after them.", "values": {"band_gap_eV": 0.19, "gap_type": "indirect", "least_direct_gap_eV": 0.61}, "structure": {"origin_choice": 2, "cell": {"a": 10.176}, "sites": [["Ga", "8a", 0.125, 0.125, 0.125], ["Ti", "16d", 0.5, 0.5, 0.5], ["S", "32e", 0.2552, 0.2552, 0.2552]], "relaxed_in": "r²SCAN", "starting_structure": "a calculated one from the Alexandria database"}, "ground_state": {"method": "r²SCAN", "program": "dft", "energy_above_hull_meV_per_atom": 54, "band_gap_eV": 0.0, "magnetic_order": "antiferromagnetic"}, "notes_on_the_results": {"notes": ["HSE06's state is the lower of two that were found with the d or f orbitals filled differently, by 3 meV per atom.", "The remaining notes are on the crystal's structure and ground state.", "In its magnetic order, a distortion shifts atoms by up to 0.06 Å, which is averaged out in the structure that is given."]}, "run_times": {"this_property": ["HSE06 single point with band energies, 3 runs (28 atoms, 32 k-points, spin-polarised): from 69 s (bands at 2 k-points) to 2.9 min (bands at 7 k-points) on 32 vCPUs (Intel Xeon), summing to 6.0 min.", "PBEsol+U single point, 3 runs (28 atoms, 4 k-points, spin-polarised): 34 to 65 s each on 4 vCPUs (Intel Xeon), summing to 2.7 min.", "PBEsol+U search for the lowest filling of the orbitals (28 atoms, 4 k-points, spin-polarised, light settings): 12 min on 4 vCPUs (Intel Xeon).", "PBEsol+U single point (28 atoms, 4 k-points, spin-polarised): 21 s on 4 vCPUs (Intel Xeon).", "Together these used 4.2 vCPU-hours."]}}